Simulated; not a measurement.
{"formula": "NiGa2Cl8", "space_group": "C2/c", "property": "altermagnetism and spin splitting", "method": {"name": "r²SCAN+U+rVV10 (U = 2.4 eV on Ni)", "program": "dft", "known_error": "Its classing of a given order agreed with a second analysis for all 137 antiferromagnets in our tests, so it is as sure as the calculated order and structure."}, "notes": ["These values belong to the calculated collinear order, which may well not be the real one, and another order would have others.", "The remaining notes are on the crystal's structure and ground state.", "In our tests on five chlorides and bromides, the gap in r²SCAN with a U was up to 1.5 eV too narrow.", "r²SCAN+U+rVV10 can choose the wrong magnetic order, or give one to a crystal that really has none."], "caution": "The crystal's structure or ground state is in some doubt; see the notes after the results.", "values": {"is_altermagnet": false, "largest_spin_moment_within_a_sphere_μB": 1.68}, "structure": {"cell": {"a": 16.853, "b": 7.423, "c": 11.56, "beta": 131.81}, "sites": [["Ni", "4e", 0, -0.0078, 0.25], ["Ga", "8f", 0.0881, 0.2533, 0.5358], ["Cl", "8f", 0.0735, 0.223, 0.1963], ["Cl", "8f", 0.0866, 0.248, 0.725], ["Cl", "8f", 0.1557, 0.0057, 0.5227], ["Cl", "8f", 0.1654, 0.4938, 0.5565]], "relaxed_in": "r²SCAN+U+rVV10 (U = 2.4 eV on Ni)", "starting_structure": "a calculated one from the Materials Project"}, "ground_state": {"method": "r²SCAN+U+rVV10", "program": "dft", "energy_above_hull_meV_per_atom": 0, "magnetic_order": "antiferromagnetic", "kind_of_order_is_decided_in_this_method": false}, "notes_on_the_results": {"notes": ["In the calculated order, spins are opposed in all of the Ni–Ni pairs at 5.78 Å and in all at 7.24 Å. The real crystal's pattern can be another.", "It isn't an altermagnet, since an inversion takes one spin's atoms to the other's, which makes the two spins' bands the same at every k-point. None of the orders that were searched is one.", "The remaining notes are on the crystal's structure and ground state.", "The magnetic order is undecided, since the lowest states are too close to rank with confidence."]}}